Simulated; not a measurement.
{"formula": "CoRe2O8", "space_group": "P-3m1", "property": "band gap", "method": {"name": "HSE06, without phonons or spin–orbit coupling, but for the values that name the coupling", "program": "dft", "known_error": "In our tests on 44 magnetic insulators of 3d metals, HSE06 missed the measured gap, mostly an edge of absorption, by 0.7 eV on average, and was usually too wide."}, "notes": ["Those differ slightly, which adds to the error of any difference between the runs, and can by itself fail a check.", "The least direct gap is taken within one spin.", "Excitations within a partly filled d shell can absorb light far below this gap.", "That is with the moments along c, and is only an estimate, since a magnet's band edges may be other states in the two methods.", "The remaining notes are on the crystal's structure and ground state.", "r²SCAN+U+rVV10 can choose the wrong magnetic order, or give one to a crystal that really has none."], "caution": "Some of these results are doubtful; see the notes after them.", "values": {"band_gap_eV": 3.82, "gap_type": "indirect", "valence_top_at": "L", "conduction_bottom_at": "H", "least_direct_gap_eV": 3.88, "least_direct_gap_at": "L", "band_gap_with_spin_orbit_eV": 3.82, "sizes_of_the_largest_moments_within_atomic_spheres_μB": {"Co": 2.64}}, "structure": {"cell": {"a": 5.749, "c": 5.901}, "sites": [["Co", "1a", 0, 0, 0], ["Re", "2d", "1/3", "2/3", 0.291], ["O", "2d", "1/3", "2/3", 0.581], ["O", "6i", 0.1692, 0.8308, 0.195]], "relaxed_in": "r²SCAN+U+rVV10 (U = 2.3 eV on Co)", "starting_structure": "a calculated one from the Materials Project"}, "ground_state": {"method": "r²SCAN+U+rVV10", "program": "dft", "energy_above_hull_meV_per_atom": 0, "band_gap_eV": 3.0, "band_gap_with_spin_orbit_eV": 3.0, "magnetic_order": "ferromagnetic", "kind_of_order_is_decided_in_this_method": false}, "notes_on_the_results": {"notes": ["Both edges belong to the minority spin.", "HSE06's state is the lower of two that were found with the d or f orbitals filled differently, by 92 meV per atom.", "Spin–orbit coupling doesn't change the gap in r²SCAN+U+rVV10 on this structure, and so is taken not to change HSE06's.", "The remaining notes are on the crystal's structure and ground state.", "The magnetic order is undecided, since the lowest states are too close to rank with confidence.", "The gap depends on the order: in r²SCAN+U+rVV10 and on the same k-points, another state, with opposed spins and no net moment, has a gap that is 0.07 eV wider."]}, "run_times": {"this_property": ["HSE06 single point, 2 runs (11 atoms, 48 k-points, spin-polarised): 36 to 40 s each on 16 vCPUs (AMD EPYC).", "PBEsol+U single point (11 atoms, 18 k-points, spin-polarised): 3 s on 4 vCPUs (AMD EPYC).", "PBEsol+U search for the lowest filling of the orbitals (11 atoms, 18 k-points, spin-polarised, light settings): 66 s on 4 vCPUs (AMD EPYC).", "PBEsol+U single point, 5 runs (11 atoms, 18 k-points, spin-polarised): 6 to 7 s each on 4 vCPUs (AMD EPYC), summing to 34 s.", "Together these used 27 vCPU-minutes."]}}